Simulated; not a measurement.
{"formula": "AgCr2O6", "space_group": "P-1", "property": "orbital make-up of the electronic states", "method": {"name": "r²SCAN+U (U = 1 eV on Cr), with Löwdin's projections of the states", "program": "our DFT code", "known_error": "In our tests on eleven compounds of Cr to Ni, VASP's U, which acts on other orbitals than our DFT code's, gave the d states 1 to 9 points more of the valence edge, in one made the lowest empty state another band's, and moved the d states' centre up by up to 0.4 eV and the anion's p down by up to 0.6 in the five where those were compared, while another choice of orbitals often changes a share by 10 to 60% of itself."}, "notes": ["Our DFT code projects the states on free atoms' orbitals, made orthogonal by Löwdin's method, and our own script averages over energy, so counts and shares are approximate.", "A shell's centre is the mean energy of the middle 80% of its filled states, over all its element's atoms, and its marks are the means around their 10% and 90% points. Its count includes its share of the bonds, so a formally empty shell has one too.", "What a shell has below the lowest energy that is counted, as in the 2s bands of N, O and F, is left out, so its count can be short.", "Energies are from the valence-band top, and states are counted down to −12 eV. A shell may have gaps between its marks, so its centre is a mean and needn't be a level. Weight in a distant band can pull a mark far out, and the centre too.", "The U lowers the filled states of the shell that it acts on and raises the empty ones, so these figures depend on its size.", "The shares of the highest filled and the lowest empty state are means over any states that are degenerate with them. Those within 0.3 eV can differ, since a flatter band nearby can outweigh that state.", "The rest of the states lies in shells that aren't named, such as most elements' outer s, or in no orbital, as between the atoms. Most metals' empty p shells aren't projected on, so their neighbours' counts and shares take in part of that weight.", "The remaining notes are on the crystal's structure and ground state.", "r²SCAN+U can choose the wrong magnetic order, or give one to a crystal that really has none."], "caution": "The crystal's structure or ground state is in some doubt; see the notes after the results.", "values": {"filled_shells": {"Ag 4d": {"electrons_per_atom": 9.7, "centre_eV": -2.39, "lower_mark_eV": -4.9, "upper_mark_eV": -1.1}, "Cr 3d": {"electrons_per_atom": 3.9, "centre_eV": -5.04, "lower_mark_eV": -6.4, "upper_mark_eV": -1.5}, "O 2p": {"electrons_per_atom": 4.7, "centre_eV": -4.22, "lower_mark_eV": -6.2, "upper_mark_eV": -2.0}}, "shares_within_0.3_eV_of_the_valence_band_top_percent": {"O 2p": 44, "Cr 3d": 38, "Ag 4d": 14, "the rest": 5}, "shares_within_0.3_eV_of_the_conduction_band_bottom_percent": {"Cr 3d": 56, "O 2p": 33, "Ag 4d": 3, "the rest": 8}, "shares_of_the_highest_filled_state_percent": {"O 2p": 46, "Cr 3d": 33, "Ag 4d": 17, "the rest": 4}, "shares_of_the_lowest_empty_state_percent": {"Cr 3d": 60, "O 2p": 29, "Ag 4d": 1, "the rest": 10}, "other_spins_edge_below_the_valence_band_top_eV": 0.85, "other_spins_edge_above_the_conduction_band_bottom_eV": 0.22, "top_and_bottom_have_opposite_spins": false}, "structure": {"cell": {"a": 5.581, "b": 7.108, "c": 7.19, "alpha": 83.53, "beta": 76.65, "gamma": 76.24}, "sites": [["Ag", "2i", 0.2455, 0.0983, 0.4012], ["Cr", "2i", 0.2296, 0.1944, 0.8879], ["Cr", "2i", 0.2743, 0.6129, 0.2838], ["O", "2i", 0.0456, 0.628, 0.1578], ["O", "2i", 0.1739, 0.7743, 0.4407], ["O", "2i", 0.18, 0.0949, 0.1018], ["O", "2i", 0.325, 0.4013, 0.39], ["O", "2i", 0.3297, 0.0523, 0.7113], ["O", "2i", 0.4549, 0.3458, 0.8636]], "relaxed_in": "r²SCAN+U (U = 1 eV on Cr)", "starting_structure": "a calculated one from the Alexandria database"}, "ground_state": {"method": "r²SCAN+U", "program": "our DFT code", "energy_above_hull_meV_per_atom": 77, "magnetic_order": "ferromagnetic", "kind_of_order_is_decided_in_this_method": false}, "notes_on_the_results": {"notes": ["The remaining notes are on the crystal's structure and ground state.", "The magnetic order is undecided, since the lowest states are too close to rank with confidence.", "The gap depends on the order: in r²SCAN+U and on the same k-points, another state, with opposed spins and no net moment, has a gap that is 0.11 eV wider.", "The electrons with a U may settle in several states, and this is the lowest that a search found in this cell.", "In our tests on oxides of tetravalent or pentavalent Cr, so narrow a gap in r²SCAN with a U was typically a quarter of HSE06's. So it may be several times too narrow, though the only one that we could set against measurement was too wide."]}, "run_times": {"this_property": ["Our DFT code, r²SCAN+U single point with density of states (18 atoms, 150 k-points, 704-point k-mesh for the density of states, spin-polarised): 2.5 min on 16 vCPUs (AMD EPYC)."]}}